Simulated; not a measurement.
{"formula": "Au6In2Sn", "space_group": "C2/m", "property": "relaxed structure and formation energy", "method": {"name": "r²SCAN", "program": "dft", "known_error": "On alloys and other crystals with few anions or none in our tests, it missed measured formation enthalpies by 0.05 eV per atom and volumes by 1.5% on average. Its competing phases and elements may have used any of our builds. Put on one zero, their energies agreed within 0.13 meV per atom in nine of ten, but about one magnetic run in fifty ended in another state."}, "notes": ["DFT took every step of the relaxation. No distortion of lower symmetry was looked for, except any that an order of spins or orbitals brings, so the crystal may be unstable against one.", "The values with spin–orbit coupling rest on a further run, with no atom moved. All the others leave it out.", "The hull is built from a list of measured and predicted phases of these elements, in the same method. Most of those were relaxed by a learned potential and then loosely by DFT, which in a few left the potential's cell as it was.", "In our tests the cohesive energies of 22 transition metals missed by 0.4 eV per atom on average, and a compound carries its elements' errors in proportion.", "The states at the Fermi level are averaged over about 0.1 eV.", "A label such as Au1 counts that element's sites, in the structure's order.", "The formation energy is relative to fcc Au, tetragonal In and grey Sn.", "Our list of phases has no other structure of this formula, so none was compared.", "r²SCAN puts grey tin, the reference for Sn, about 0.1 eV per atom too far below white tin, the metal (against the real difference in Mehl et al., arXiv:2010.07168). So a metal's formation energy can be about 0.1 eV too high for each Sn atom, as our fit to measured intermetallics also finds, with a wide scatter. That changes its energy above the hull only where elemental Sn is a competing phase."], "values": {"formation_energy_eV_per_atom": -0.119, "energy_above_hull_meV_per_atom": 39, "cohesive_energy_eV_per_atom": 3.3, "band_gap_eV": 0.0, "states_at_fermi_level_per_eV_per_atom": 0.29, "unenhanced_sommerfeld_coefficient_mJ_per_K2_per_mol_of_atoms": 0.68, "density_g_per_cm3": 14.09, "volume_Å3_per_atom": 20.03, "magnetic_order": "none", "formation_energy_with_spin_orbit_eV_per_atom": -0.113, "band_gap_with_spin_orbit_eV": 0.0, "states_at_fermi_level_with_spin_orbit_per_eV_per_atom": 0.3, "dimensions_of_bonding": 3, "is_polar": false, "nearest_neighbours_Å": {"Au–Au": 2.79, "Au–In": 2.8, "Au–Sn": 2.81}, "neighbours": {"Au1": "5 Au (1 at 2.79, 2 at 2.88 and 2 at 3.14 Å), 3 Sn (1 at 2.81 and 2 at 2.87 Å) and 2 In at 3.23 Å", "Au2": "4 In at 2.80 to 3.15 Å, 5 Au at 2.81 to 3.25 Å and 1 Sn at 3.15 Å", "In": "10 Au at 2.80 to 3.23 Å", "Sn": "10 Au (2 at 2.81, 4 at 2.87 and 4 at 3.15 Å)"}, "shortest_distances_of_other_pairs_Å": {"In–In": 3.64, "In–Sn": 3.85}, "lowest_mixture_of_other_formulas": [{"formula": "Au2InSn", "space_group": "P2_1/m", "share_of_atoms": 0.444, "formation_energy_eV_per_atom": -0.214, "structure_is_from": "Alexandria"}, {"formula": "Au10In3", "space_group": "P6_3/m", "share_of_atoms": 0.289, "formation_energy_eV_per_atom": -0.131, "structure_is_from": "the Materials Project"}, {"formula": "Au5In", "space_group": "R32", "share_of_atoms": 0.267, "formation_energy_eV_per_atom": -0.095, "structure_is_from": "Alexandria"}], "energy_above_that_mixture_meV_per_atom": 39}, "structure": {"cell": {"a": 4.897, "b": 17.069, "c": 4.901, "beta": 118.35}, "sites": [["Au", "4i", 0.3345, 0, 0.1661], ["Au", "8j", 0.1663, 0.1648, 0.332], ["In", "4g", 0, 0.3291, 0], ["Sn", "2c", 0, 0, 0.5]], "relaxed_in": "r²SCAN", "before_relaxation": {"source": "a calculated one from the Alexandria database", "space_group": "C2/m", "cell": {"a": 5.031, "b": 16.394, "c": 5, "beta": 117.67}, "sites": [["Au", "4i", 0.3334, 0, 0.1658], ["Au", "8j", 0.1668, 0.1673, 0.3323], ["In", "4g", 0, 0.3333, 0], ["Sn", "2c", 0, 0, 0.5]]}}, "notes_on_the_results": {"notes": ["The relaxed crystal is itself among the listed phases, one from Alexandria.", "No lower state came from starting with parallel spins."]}, "run_times": {"relaxation_and_ground_state": ["The learned potential PET-MAD, first guess at the structure, which DFT may not use (9 atoms): 12 s on 4 vCPUs (AMD EPYC).", "r²SCAN single point, 6 runs (9 atoms): from 15 s (168 k-points, light settings) to 26 s (168 k-points, spin-polarised, light settings) on 4 vCPUs (AMD EPYC), summing to 2.0 min.", "r²SCAN single point, 4 runs (9 atoms): from 9 s (189 k-points, spin-polarised, light settings) to 13 s (480 k-points) on 16 vCPUs, summing to 46 s.", "r²SCAN relaxation, 5 runs (9 atoms): from 10 s (256 k-points, 5 steps) to 30 s (480 k-points, 7 steps) on 16 vCPUs (AMD EPYC), summing to 88 s.", "r²SCAN single point with band energies (9 atoms, 320 k-points, bands at 432 k-points): 22 s on 16 vCPUs (AMD EPYC).", "r²SCAN single point with density of states (9 atoms, 96 k-points, 768-point k-mesh for the density of states): 14 s on 16 vCPUs (AMD EPYC).", "r²SCAN+SOC single point with density of states (9 atoms, 96 k-points, 768-point k-mesh for the density of states): 39 s on 16 vCPUs (AMD EPYC).", "Together these used 64 vCPU-minutes."]}}